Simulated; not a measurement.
{"fragment": "Ti(CH3)2(NH3)Cp2", "formula": "TiC12H19N", "abbreviations": {"Cp": "cyclopentadienyl, C5H5"}, "face": "TiN(100)", "about": "Part of a network of reactions for the thermal atomic layer deposition of TiN on itself. The slab was cut from the crystal at rev-vdW-DF2's lattice (a = 4.230 Å), and is 6.4 Å thick, with its lowest 50% of atoms held and N and Ti outermost. In rev-vdW-DF2 it had the lowest surface energy of 6 endings with the film's own formula, of 6 low-index faces that aren't polar, each in its smallest cell. In rev-vdW-DF2's tests of this slab with Cl, CO and an adatom, a finer k-mesh than the energies' moved an energy of adsorption by up to 0.03 eV (1.4%), a wider cell (where the site was the same) by 0.010 eV (0.5%), and more held layers by 0.12 eV (6.2%), where the percentages are of those energies' mean size. Its low work function can bring the program's warning of density in the vacuum, but 7.5 Å more vacuum moved the energies of NH₃, NH₂ and Br by under 0.001 eV (0.1% of their binding). Vibrations are taken on a rigid slab, so by the reduced mass the stretch of a bond to one of its N, other than H's, can be a quarter or more too low.", "method": "Plane-wave PAW DFT. rev-vdW-DF2 made the structures and vibrations, from starts that learned potentials proposed, and r²SCAN+rVV10, optB88-vdW and RPBE are single points on those structures. optB88-vdW is close kin to rev-vdW-DF2, so their agreement shows little, and RPBE has no dispersion, so it binds large fragments too weakly. A star marks what is adsorbed. Each fragment is alone in its cell on a clean face, where a film that grows is crowded and rough. Energies are electronic, with no zero-point energy unless they say so. The slab is Ti60N60, with its lowest 60 atoms held, in a cell of 1.34 nm² by 27.5 Å, with a dipole correction. Its k-mesh is 2×2 shifted for structures and 2×2 shifted for energies, which are extrapolated from a Gaussian smearing of 0.2 eV. Each energy had a search for lower electronic states. rev-vdW-DF2's also tested for a magnet, and the other methods have spin only where it found one. Free molecules and solids were relaxed in rev-vdW-DF2 too, in cells and meshes of their own, and each method has one cutoff for them and the slab. Atoms count as bonded within 1.22 times the sum of their covalent radii plus 0.1 Å, and hollows of different stacking aren't told apart. Wavenumbers are with the slab held still, so by the reduced mass the stretch of a bond to one of its atoms is too low, by up to about half where that atom is much the lighter.", "search": "The learned potential PET-MAD relaxed 112 starts, which were made by docking it at random sites. It then tried 96 changes to the lowest. Another learned potential relaxed 144 more starts. DFT relaxed 4 of the proposed structures.", "known_errors": ["Against 9 binding energies of H, O and small molecules on Ru, Rh and Ir, derived from measurements, the mean absolute error was 0.33 eV (29% of the mean size) in rev-vdW-DF2, 0.49 (43%) in r²SCAN+rVV10, 0.33 (29%) in optB88-vdW and 0.29 (25%) in RPBE. In rev-vdW-DF2, all of them were too strong. RPBE's error is mostly that of NH₃ and two alkanes, which it binds too weakly or not at all. In rev-vdW-DF2, 7 differences between them of over 0.2 eV (0.61 on average) were 25% off, and 100% had the right sign. So rev-vdW-DF2 missed our pass mark (0.2 eV and 25%, with differences under 50% off and 85% right in sign). Trends between faces are barely tested. No measured case had a halogen, a precursor or a large ligand, or was on Mo or a compound.", "In all 26 whole reactions that were checked against tabulated enthalpies (of metal halides, carbonyls and RuO₄), all four methods put the way from the gaseous precursor to the film too far uphill, by a mean 1.6 to 1.9 eV a molecule (47% to 57% of the mean size). Their spread doesn't show this error, and how it's shared among the steps is unknown.", "A random 75 early fragments were searched again, about three times as hard and from another seed. In rev-vdW-DF2 that found a state over 0.1 eV lower (3% of a mean formation energy) in 6 of them, by at most 0.8 eV. The larger ones among them had had about 50 to 65 starts on PET-MAD, where later ones have 112."], "first_starts_that_became_something_else_on_PET-MAD": {"Ti(CH3)(NH3)Cp2* + CH3*": 14, "Ti(CH3)2(NH3)(Cp)* + (Cp)*": 12, "Ti(CH3)2Cp2* + NH3*": 9, "Ti([CH]1[CH][CH]2[CH][CH]12)(CH3)2(NH3)(Cp)*": 1, "others": 1}, "formation_energy_eV": {"reaction": "Ti(solid) + 12 CH4(g) + NH3(g) → Ti(CH3)2(NH3)Cp2* + 16 H2(g)", "r²SCAN+rVV10": 11.47, "optB88-vdW": 10.09, "RPBE": 14.22, "signs": "agree"}, "in_rev-vdW-DF2": {"bonded": "no bond to the slab", "bonds_to_the_slab_Å": "none, and the nearest contact is 2.26 Å", "own_bonds_Å": {"Ti1–C2": 2.19, "Ti1–C6": 2.15, "C10–C12": 1.4, "Ti1–C14": 2.48, "C12–C14": 1.44, "C14–C16": 1.43, "C10–C18": 1.43, "C16–C18": 1.4, "Ti1–C20": 2.35, "Ti1–C22": 2.37, "C20–C22": 1.42, "Ti1–C24": 2.39, "C22–C24": 1.42, "Ti1–C26": 2.38, "C24–C26": 1.42, "Ti1–C28": 2.37, "C20–C28": 1.42, "C26–C28": 1.42, "Ti1–N30": 2.25}, "bader_charge_e": -0.39, "bader_charges_e": {"Ti1": 1.72, "C2": -0.39, "C6": -0.37, "C10": -0.1, "C12": -0.15, "C14": -0.29, "C16": -0.1, "C18": -0.11, "C20": -0.14, "C22": -0.12, "C24": -0.12, "C26": -0.14, "C28": -0.15, "N30": -1.07}, "work_function_eV": {"clean": 3.18, "with_it": 2.79}, "moment_of_the_cell_μB": 0.55, "largest_move_of_a_slab_atom_Å": 0.1, "wavenumbers_cm-1": "35 41 52 57 61 78 81 103 116 128 148 157 176 191 210 219 223 238 251 269 280 286 294 329 369 430 456 537 554 569 586 591 593 599 603 638 686 710 729 767 781 784 792 818 821 827 832 856 859 864 883 970 985 1004 1007 1036 1044 1049 1052 1056 1107 1109 1125 1187 1226 1246 1330 1341 1362 1363 1375 1384 1387 1403 1406 1425 1427 1434 1580 1595 2844 2863 2942 2957 2984 2997 3004 3094 3097 3100 3110 3121 3123 3133 3138 3156 3249 3412 3468", "poses_and_their_eV_above_it_on_the_structures_mesh": [["no bond to the slab", 0.0], ["C to 1 Ti", 0.04], ["no bond to the slab", 0.05]], "structure_Å": "Ti1 0.00 0.00 4.40; C2 1.46 0.61 2.88; H3 1.20 1.63 2.56; H4 2.51 0.60 3.23; H5 1.38 -0.10 2.02; C6 1.06 1.35 5.69; H7 0.75 1.34 6.75; H8 0.81 2.34 5.26; H9 2.16 1.26 5.66; C10 -3.07 2.03 2.89; H11 -3.49 3.02 3.04; C12 -1.72 1.76 2.58; H13 -0.92 2.49 2.50; C14 -1.57 0.32 2.50; H15 -0.68 -0.22 2.16; C16 -2.86 -0.25 2.75; H17 -3.08 -1.32 2.76; C18 -3.77 0.79 2.99; H19 -4.83 0.67 3.21; C20 0.07 -1.69 6.04; H21 -0.13 -1.42 7.07; C22 1.35 -1.65 5.42; H23 2.28 -1.35 5.89; C24 1.19 -2.05 4.06; H25 1.98 -2.11 3.32; C26 -0.19 -2.31 3.84; H27 -0.64 -2.61 2.90; C28 -0.88 -2.09 5.06; H29 -1.95 -2.20 5.21; N30 -1.73 0.91 5.50; H31 -1.89 0.43 6.39; H32 -2.60 0.89 4.95; H33 -1.53 1.89 5.73"}, "run_times": ["a search for a fragment's poses with the learned potential PET-MAD (153 atoms): 1,980 s on 16 vCPUs (AMD EPYC).", "relaxations with a learned potential, and not DFT (153 atoms): 48 s on one shared H100.", "rev-vdW-DF2 relaxation of a slab, 5 runs (120 to 153 atoms): 53 to 2,120 s each on 16 vCPUs (AMD EPYC, Intel Xeon).", "rev-vdW-DF2 single point on a slab, with a search for lower electronic states, 4 runs (120 to 153 atoms): 42 to 1,411 s each on 16 vCPUs (AMD EPYC, Intel Xeon).", "r²SCAN+rVV10 single point on a slab, with a search for lower electronic states, 2 runs (120 to 153 atoms): 413 to 734 s each on 16 vCPUs (Intel Xeon).", "optB88-vdW single point on a slab, with a search for lower electronic states, 2 runs (120 to 153 atoms): 58 to 405 s each on 16 vCPUs (AMD EPYC).", "RPBE single point on a slab, with a search for lower electronic states, 2 runs (120 to 153 atoms): 42 to 1,159 s each on 16 vCPUs (AMD EPYC, Intel Xeon).", "rev-vdW-DF2 force constants of an adsorbate by finite differences in the DFT code, 6 runs (153 atoms): 1,714 to 6,219 s each on 16 vCPUs (AMD EPYC, Intel Xeon)."]}